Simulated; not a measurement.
{"formula": "CsCoScF6", "space_group": "C2/m", "property": "refractive index and optical absorption", "method": {"name": "r²SCAN+U by independent particles, moved to HSE06's gap, without excitons, local fields, phonons or spin–orbit coupling", "program": "dft", "known_error": "We have no test on magnets, and in our tests on 54 other crystals with direct gaps over 1.2 eV, it missed the refractive index measured below the gap by 3% on average."}, "notes": ["In a magnet one shift for all transitions is crude, and those within an ion's own shell, which colour many such crystals, are missing.", "The onsets share the error of HSE06's gap. In our tests on 44 magnetic insulators of 3d metals, HSE06 missed the measured gap, mostly an edge of absorption, by 0.7 eV on average, and was usually too wide.", "The remaining notes are on the crystal's structure and ground state.", "In our tests on five chlorides and bromides, the gap in r²SCAN with a U was up to 1.5 eV too narrow. We have tested no fluoride, whose gap may be several eV too narrow.", "r²SCAN+U can choose the wrong magnetic order, or give one to a crystal that really has none.", "With a U, an order of the d orbitals can distort a crystal far more than it really does."], "structure": {"cell": {"a": 13.161, "b": 7.429, "c": 7.626, "beta": 125.36}, "sites": [["Cs", "4i", 0.3988, 0, 0.6525], ["Co", "4e", 0.25, 0.25, 0], ["Sc", "2a", 0, 0, 0], ["Sc", "2c", 0, 0, 0.5], ["F", "4i", 0.0683, 0, 0.3183], ["F", "4i", 0.3165, 0, 0.0603], ["F", "8j", 0.121, 0.1952, 0.0634], ["F", "8j", 0.1207, 0.1956, 0.6789]], "relaxed_in": "r²SCAN+U (U = 2.3 eV on Co)", "starting_structure": "a calculated one from the Alexandria database"}, "values": {"refractive_index_at_long_wavelengths": 1.49, "electronic_permittivity": 2.21, "refractive_index_at_589_nm": 1.5, "refractive_index_at_589_nm_by_polarisation": {"along c": 1.48, "perpendicular to the bc plane": 1.5, "along b": 1.51}, "birefringence_at_long_wavelengths": 0.025, "birefringence_at_589_nm": 0.027, "abbe_number": 72, "onset_of_direct_absorption_at_1_per_μm_eV": 6.0, "onset_above_band_gap_eV": 0.9, "onset_of_direct_absorption_at_10_per_μm_eV": 7.32, "direct_absorption_at_589_nm_per_μm": 0, "efficiency_of_an_ideal_solar_cell_0.5_μm_thick_by_direct_absorption_percent": 0.0}, "ground_state": {"method": "r²SCAN+U", "program": "dft", "energy_above_hull_meV_per_atom": 0, "magnetic_order": "antiferromagnetic"}, "notes_on_the_results": {"notes": ["Every transition is moved up by 1.20 eV, which makes the least direct gap 5.10 eV, as in HSE06. That is also its band gap.", "The transition across r²SCAN+U's least direct gap, at Γ, is forbidden or nearly so: its Kane energy 2|p|²/m is under 0.01 eV. No transition at that point up to 3.0 eV higher has a mean Kane energy of 1 eV.", "Direct absorption that is under 1 per μm, but can still matter in a thick piece, begins at the least direct gap of 5.10 eV.", "Some polarisation reaches 1 per μm at 5.72 eV, and at 6.13 eV all of them do, a spread of 0.41 eV. The first polarisation lies nearly perpendicular to the ab plane and the last at 5° from c, 38° apart. In between, the strongest absorption falls back to 0.51 per μm, at 5.94 eV.", "Up to 12 eV, the mean ε₂, smoothed by 0.1 eV, has peaks of 0.32 at 7.6 eV and 1.8 at 10.1 eV.", "The remaining notes are on the crystal's structure and ground state.", "The crystal's relaxation began in space group Imma with 18 atoms in the primitive cell, and didn't keep that symmetry."]}, "run_times": {"this_property": ["HSE06 single point with band energies (18 atoms, 16 k-points, bands at 5 k-points, spin-polarised): 84 s on 16 vCPUs (Intel Xeon).", "r²SCAN+U single point with independent-particle optics (18 atoms, 5×5×5 k-mesh, 161 bands, k·p interpolation between the k-points, spin-polarised): 97 s on 16 vCPUs (Intel Xeon).", "r²SCAN+U single point with independent-particle optics (18 atoms, 5×5×5 k-mesh, 1 k-point for the optics, 54 empty bands, spin-polarised): 2.0 min on 16 vCPUs (Intel Xeon).", "Together these used 80 vCPU-minutes."]}}